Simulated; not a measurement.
{"formula": "CaIr3Sn7", "space_group": "R-3c", "property": "Mössbauer parameters", "of": {"nucleus": "193Ir"}, "method": {"name": "r²SCAN", "program": "dft", "known_error": "These runs use's own PAW data, which differ from the ground state's."}, "notes": ["Spin–orbit coupling is left out, which can move the gradients at and beside Ir and Sn. In our tests it moved some heavy elements' by next to nothing, and Bi's in Bi₂Se₃ by over half.", "The remaining notes are on the crystal's structure and ground state.", "r²SCAN puts grey tin, the reference for Sn, about 0.1 eV per atom too far below white tin, the metal (against the real difference in Mehl et al., arXiv:2010.07168). So a metal's formation energy can be about 0.1 eV too high for each Sn atom, as our fit to measured intermetallics also finds, with a wide scatter. That changes its energy above the hull only where elemental Sn is a competing phase."], "values": {"sites": {"Ir": {"isomer_shift_mm_per_s": -0.77, "quadrupole_splitting_mm_per_s": -1.4, "Vzz_1e21_V_per_m2": -8.34, "asymmetry": 0.74, "Vzz_axis": "at 35° to its shortest bond (to Sn)"}}}, "structure": {"cell": {"a": 8.511, "c": 22.496}, "sites": [["Ca", "6b", 0, 0, 0], ["Ir", "18e", 0.3198, 0, 0.25], ["Sn", "6a", 0, 0, 0.25], ["Sn", "36f", 0.0168, 0.2182, 0.1363]], "relaxed_in": "r²SCAN", "starting_structure": "a guess, made by putting other elements into another crystal's structure, and relaxing or resizing it with learned potentials"}, "ground_state": {"method": "r²SCAN", "program": "dft", "energy_above_hull_meV_per_atom": 44, "magnetic_order": "none"}, "notes_on_the_results": {"notes": ["The parameters are for atoms at rest. Velocities are for the γ ray of 73 keV. The splitting has the sign of eQVzz, for the ground level's tabulated quadrupole moment Q of +751 mb (Stone, IAEA, INDC(NDS)-0833, 2021).", "By Löwdin's projections in the DFT code, Ir's d orbitals hold 8.22 electrons, and dxy + dx²−y² − (dxz + dyz)/2 − dz² is −0.15, with z along the axis of Vzz. These counts move charge from anions to cations, so they compare only between sites with like neighbours, and to about 0.03 electron. A positive imbalance makes Vzz more positive, but uneven p orbitals, which aren't counted, often outweigh it.", "The isomer shift is against Ir metal, from the density at the nucleus by a straight line that is fitted to the measured shifts of 7 sites. So few sites make the known error itself unsure, and five of them are complex ions, which we calculated in salts of our own choice."]}, "run_times": {"this_property": ["r²SCAN single point with electric field gradients (22 atoms, 432 k-points): 2.8 min on 4 vCPUs (Intel Xeon).", "r²SCAN single point with electric field gradients on a coarser k-mesh as a check (22 atoms, 6×6×6 k-mesh): 79 s on 4 vCPUs (Intel Xeon).", "r²SCAN single point (22 atoms, 6×6×6 k-mesh): 32 s on 16 vCPUs (Intel Xeon).", "Together these used 25 vCPU-minutes."]}}